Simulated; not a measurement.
{"formula": "NaPuF5", "space_group": "P-1", "property": "refractive index and optical absorption", "method": {"name": "r²SCAN by independent particles, moved to HSE06's gap, without excitons, local fields, phonons or spin–orbit coupling", "program": "dft", "known_error": "We have no test on magnets, and in our tests on 54 other crystals with direct gaps over 1.2 eV, it missed the refractive index measured below the gap by 3% on average."}, "notes": ["Spin–orbit coupling, which is left out, splits a partly filled f shell, and may change the gap and this spectrum markedly.", "The onsets share the error of HSE06's gap. We have no test on such magnets, and in our tests on four magnetic dioxides of actinides HSE06 missed the measured gap by 0.3 eV on average.", "Coordinates of k are in the reciprocal axes of the conventional cell.", "The remaining notes are on the crystal's structure and ground state.", "A partly filled 5f shell has several states in r²SCAN, and a calculation can end in one that is up to 0.1 eV per atom above the lowest, with another gap and another ranking of the magnetic orders.", "r²SCAN puts the filled 5f levels of plutonium too high and the empty ones too low, so the real gap may be much wider than r²SCAN's, as it was by 1.5 to 2 eV in our tests of three dioxides.", "r²SCAN can choose the wrong magnetic order, or give one to a crystal that really has none."], "caution": "Some of these results are doubtful; see the notes after them.", "structure": {"cell": {"a": 3.973, "b": 5.448, "c": 10.211, "alpha": 117.39, "beta": 93.57, "gamma": 91.23}, "sites": [["Na", "2i", 0.5603, 0.1942, 0.7209], ["Pu", "1a", 0, 0, 0], ["Pu", "1g", 0, 0.5, 0.5], ["F", "2i", -0.0047, 0.8495, 0.7385], ["F", "2i", 0.0493, 0.2758, 0.6256], ["F", "2i", 0.487, 0.9064, 0.0879], ["F", "2i", 0.1301, 0.4275, 0.1075], ["F", "2i", 0.4937, 0.7473, 0.5413]], "relaxed_in": "r²SCAN", "starting_structure": "a calculated one from the Alexandria database"}, "values": {"refractive_index_at_long_wavelengths": 1.56, "electronic_permittivity": 2.44, "refractive_index_at_589_nm": 1.58, "refractive_index_at_589_nm_by_polarisation": {"at 35° from a": 1.56, "at 25° from c": 1.58, "at 45° from b": 1.6}, "birefringence_at_long_wavelengths": 0.043, "birefringence_at_589_nm": 0.043, "abbe_number": 46, "onset_of_direct_absorption_at_1_per_μm_eV": 3.54, "onset_above_band_gap_eV": 0.18, "onset_of_direct_absorption_at_10_per_μm_eV": 6.57, "direct_absorption_at_589_nm_per_μm": 0, "efficiency_of_an_ideal_solar_cell_0.5_μm_thick_by_direct_absorption_percent": 0.7}, "ground_state": {"method": "r²SCAN", "program": "dft", "energy_above_hull_meV_per_atom": 58, "magnetic_order": "ferromagnetic", "kind_of_order_is_decided_in_this_method": false}, "notes_on_the_results": {"notes": ["Every transition is moved up by 2.18 eV, which makes the least direct gap 3.51 eV, as in HSE06. The band gap in HSE06 is 3.35 eV, and without phonons nothing is absorbed between the two.", "The transition across r²SCAN's least direct gap, at the zone-boundary point k = (0.5, 0, 0), is forbidden or nearly so: its Kane energy 2|p|²/m is under 0.01 eV. No transition at that point up to 3.0 eV higher has a mean Kane energy of 1 eV.", "Some polarisation reaches 1 per μm at 3.52 eV, but from 5.37 to 5.56 eV none does, and only at 5.86 eV do they all. The first polarisation lies nearly perpendicular to the ab plane and the last at 45° from b, 81° apart. In between, the strongest absorption falls back to 0.27 per μm, at 5.50 eV.", "Up to 11 eV, the mean ε₂, smoothed by 0.1 eV, has peaks of 0.19 at 4.5 eV and 2.1 at 8.9 eV.", "The shift exceeds the gap that it corrects, so the strength of the absorption near the edge is uncertain. Where that absorption is strong, the index is uncertain too, even at long wavelengths. In a magnet one shift for all transitions is crude, and those within an ion's own shell, which colour many such crystals, are missing. With Pu, spin–orbit coupling could lower the edge by anything from almost nothing to about 1.2 eV, and no value from this spectrum is corrected for that. If p, d or f levels of Pu form a band edge, spin–orbit coupling mixes them, which can brighten a weak or forbidden transition, though not one that parity forbids, and can shrink the spread between polarisations. r²SCAN misplaces the f levels of Pu, so the transitions from or to them are unreliable.", "A weaker band lies below the main absorption, and the onset at 1 per μm may be either's.", "The remaining notes are on the crystal's structure and ground state.", "The crystal's relaxation moved far from the starting structure.", "The ground state's moments on plutonium are the spins alone, without the orbital moments that spin–orbit coupling brings. The real moments on plutonium, and their order, may be quite different, or they may vanish.", "The magnetic order is undecided, since the states that were compared may fill their orbitals differently."]}, "run_times": {"this_property": ["HSE06 single point with band energies, 2 runs (14 atoms, 36 k-points, bands at 4 k-points, spin-polarised): 3.9 to 10 min each on 16 vCPUs (Intel Xeon).", "PBEsol+U single point, 2 runs (14 atoms, 18 k-points, spin-polarised): 21 to 37 s each on 4 vCPUs (Intel Xeon).", "PBEsol+U search for the lowest filling of the orbitals (14 atoms, 18 k-points, spin-polarised, light settings): 3.2 min on 4 vCPUs (Intel Xeon).", "r²SCAN single point with independent-particle optics, 2 runs (14 atoms, 200 k-points, spin-polarised): 2.8 min (1 k-point for the optics, 43 empty bands) and 9.0 min (67 empty bands, k·p interpolation between the k-points) on 16 vCPUs (Intel Xeon).", "Together these used 7.2 vCPU-hours."]}}